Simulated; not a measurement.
{"formula": "Sr2CoSnO6", "space_group": "P4/mmm", "property": "magnetic ground state among collinear orders", "method": {"name": "r²SCAN+U (U = 2.3 eV on Co)", "program": "dft", "known_error": "On oxides and halides with a U in our tests, it told rightly whether a magnet has a net moment or is an antiferromagnet in 158 of 184, missed measured ordered moments by 0.3 μB on average, and gave an order to 10 of 11 that really have none. Its competing phases and elements may have used any of our builds. Put on one zero, their energies agreed within 0.13 meV per atom in nine of ten, but about one magnetic run in fifty ended in another state."}, "notes": ["The moments are spins alone, and a site's is that within a sphere whose radius is about 0.4 of its atom's shortest bond.", "A label such as O2 counts that element's sites, in the structure's order.", "The values with spin–orbit coupling rest on a further run, with no atom moved and the spins started along c. All the others leave it out."], "caution": "Some of these results are doubtful; see the notes after them.", "values": {"magnetic_order": "antiferromagnetic", "kind_of_order_is_decided_in_this_method": true, "net_moment_μB_per_formula_unit": 0.0, "site_moments_μB": {"Co": [2.48, -2.48], "O2": [0.21, -0.21, 0.03, -0.03, 0.0], "O3": [0.11, -0.11]}, "with_spin_orbit": {"sizes_of_spin_moments_μB": {"Co": 2.47, "O": {"from": 0.0, "to": 0.21}}}, "without_it_on_the_same_k_points": {"sizes_of_spin_moments_μB": {"Co": 2.48, "O": {"from": 0.0, "to": 0.21}}}, "list_of_orders": [{"order": "the ground state's order (spins opposed in 1/4 of the Co–Co pairs at 4.00 Å and none at 7.76 Å)", "energy_meV_per_magnetic_atom": -0.2}, {"order": "parallel spins", "energy_meV_per_magnetic_atom": 0}, {"order": "spins opposed in none of the Co–Co pairs at 4.00 Å and all at 7.76 Å", "energy_meV_per_magnetic_atom": 0.1}, {"order": "spins opposed in half of the Co–Co pairs at 4.00 Å and none at 7.76 Å", "energy_meV_per_magnetic_atom": 75}, {"order": "spins opposed in all of the Co–Co pairs at 4.00 Å and none at 7.76 Å", "energy_meV_per_magnetic_atom": 187}]}, "structure": {"cell": {"a": 3.998, "c": 7.757}, "sites": [["Sr", "2g", 0, 0, 0.2279], ["Co", "1c", 0.5, 0.5, 0], ["Sn", "1d", 0.5, 0.5, 0.5], ["O", "2e", 0, 0.5, 0.5], ["O", "2f", 0, 0.5, 0], ["O", "2h", 0.5, 0.5, 0.2344]], "relaxed_in": "r²SCAN+U (U = 2.3 eV on Co)", "starting_structure": "a calculated one from the Alexandria database"}, "ground_state": {"method": "r²SCAN+U", "program": "dft", "energy_above_hull_meV_per_atom": 74}, "notes_on_the_results": {"notes": ["By their coarse meshes of k-points, the list's energies can be several meV off.", "Spins are opposed in 1/4 of the Co–Co pairs at 4.00 Å and in half at 5.65 Å. The spins form (100) layers 4.0 Å apart, two up and two down. The pairs that O bridges at over 140° are Co–O–Co at 4.00 Å (180°), 1/4 opposed.", "This is the lowest state found from eight collinear starts. The list's distances and energies, per Co, are from rougher runs with fewer k-points, on the structure relaxed from parallel spins. With the two compared states relaxed and with the full k-points, this state lies 6.3 meV per Co below parallel spins. The list leaves out further states, from +77 up.", "In its magnetic order, a distortion shifts atoms by up to 0.01 Å, which is averaged out in the structure that is given.", "The electrons with a U may settle in several states, and this is the lowest that a search found in this cell.", "The crystal comes out as a metal with its U, which suits insulators: a U favours moments, and an order of charges or orbitals that would open a gap can be missed."]}}